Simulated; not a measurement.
{"formula": "TlCrBrCl2", "space_group": "P4/mmm", "property": "relaxed structure and formation energy", "method": {"name": "r²SCAN+U+rVV10 (U = 1 eV on Cr)", "program": "our DFT code", "known_error": "On oxides and halides with a U in our tests, it missed measured formation enthalpies by 0.03 eV per atom and volumes by 2% on average. Its competing phases and elements may have used any of our builds. Put on one zero, their energies agreed within 0.13 meV per atom in nine of ten, but about one magnetic run in fifty ended in another state."}, "notes": ["A learned potential took the relaxation's first steps, and DFT finished it. No distortion of lower symmetry was looked for, except any that an order of spins or orbitals brings, so the crystal may be unstable against one.", "The values with spin–orbit coupling rest on a further run, with no atom moved and the spins started along c. All the others leave it out. In our tests on six compounds, our DFT code and VASP differed by 0.01 eV per atom on average in the coupling's effect on the formation energy.", "The hull is built from a list of measured and predicted phases of these elements, in the same method. Most of those were relaxed by a learned potential and then loosely by DFT, which in a few left the potential's cell as it was.", "The energies of the metals with a U, and of O₂, F₂ and Cl₂, each have a shift that is fitted to measured formation enthalpies.", "The states at the Fermi level are averaged over about 0.1 eV.", "The formation energy is relative to hcp Tl, Cr's fitted energy, solid Br₂ and Cl₂'s fitted energy.", "Our list of phases has no other structure of this formula, so none was compared.", "r²SCAN+U+rVV10 can choose the wrong magnetic order, or give one to a crystal that really has none."], "caution": "Some of these results are doubtful; see the notes after them.", "structure": {"cell": {"a": 4.888, "c": 5.286}, "sites": [["Tl", "1a", 0, 0, 0], ["Cr", "1d", 0.5, 0.5, 0.5], ["Br", "1c", 0.5, 0.5, 0], ["Cl", "2e", 0, 0.5, 0.5]], "relaxed_in": "r²SCAN+U+rVV10 (U = 1 eV on Cr)", "before_relaxation": {"source": "a calculated one from the Alexandria database", "space_group": "P4/mmm", "cell": {"a": 4.945, "c": 5.348}, "sites": [["Tl", "1a", 0, 0, 0], ["Cr", "1d", 0.5, 0.5, 0.5], ["Br", "1c", 0.5, 0.5, 0], ["Cl", "2e", 0, 0.5, 0.5]]}}, "values": {"formation_energy_eV_per_atom": -1.168, "energy_above_hull_meV_per_atom": 23, "band_gap_eV": 0.0, "states_at_fermi_level_per_eV_per_atom": 0.16, "unenhanced_sommerfeld_coefficient_mJ_per_K2_per_mol_of_atoms": 0.38, "density_g_per_cm3": 5.35, "volume_Å3_per_atom": 25.27, "magnetic_order": "ferromagnetic", "kind_of_order_is_decided_in_this_method": true, "net_moment_μB_per_formula_unit": 4.0, "formation_energy_with_spin_orbit_eV_per_atom": -1.129, "band_gap_with_spin_orbit_eV": 0.0, "states_at_fermi_level_with_spin_orbit_per_eV_per_atom": 0.16, "dimensions_of_bonding": 3, "is_polar": false, "nearest_neighbours_Å": {"Cr–Cl": 2.44, "Cr–Br": 2.64, "Tl–Br": 3.46}, "neighbours": {"Tl": "4 Br at 3.46 Å [TlBr₄ square]", "Cr": "4 Cl at 2.44 Å and 2 Br at 2.64 Å [CrCl₄Br₂ octahedron]", "Br": "2 Cr at 2.64 Å (180° apart) and 4 Tl at 3.46 Å", "Cl": "2 Cr at 2.44 Å (180° apart)"}, "shortest_distances_of_other_pairs_Å": {"Tl–Cl": 3.6}, "lowest_mixture_of_other_formulas": [{"formula": "CrCl2", "space_group": "Cmc2_1", "share_of_atoms": 0.6, "formation_energy_eV_per_atom": -1.348, "structure_is_by_analogy": true}, {"formula": "TlBr", "space_group": "Pm-3m", "share_of_atoms": 0.4, "formation_energy_eV_per_atom": -0.954, "structure_is_from": "the Materials Project"}], "energy_above_that_mixture_meV_per_atom": 23}, "notes_on_the_results": {"notes": ["Through its 4 Br, Tl shares edges with 4 Tl, and corners with 4 Tl (Tl–Br–Tl 180°) and 8 Cr. Through its 2 Br and 4 Cl, Cr shares corners with 8 Tl and 6 Cr (Cr–Cl/Br–Cr 180°).", "The CrCl₂ in the mixture lies 2 meV per atom below a measured form, which is in space group Pnnm (COD 2310476).", "The Cr ions lie on a symmetry axis and, by a rough count from the net moment, may have their d level partly filled, and no run started from a Jahn–Teller distortion that alternates from ion to ion. So r²SCAN+U+rVV10 could have missed a gap that needs such a distortion, or an order of the orbitals or charges.", "Occupations of the d shells' natural orbitals, out of 1 for each spin, with U = 1 eV on Cr: Cr, majority 0.99 × 3, 0.74, 0.57 and minority 0.13, 0.11, 0.05, 0.04 × 2.", "The electrons with a U may settle in several states, and this is the lowest that a search found in this cell.", "The crystal comes out as a metal with its U, which suits insulators: a U favours moments, and an order of charges or orbitals that would open a gap can be missed."]}, "run_times": {"relaxation_and_ground_state": ["The learned potential PET-OMat, first guess at the structure, which DFT may not use (5 atoms): 13 s on 4 vCPUs (Intel Xeon).", "Our DFT code, r²SCAN+U+rVV10 single point, 13 runs (spin-polarised): from 7 s (5 atoms, 36 k-points, light settings) to 31 s (10 atoms, 96 k-points, light settings) on 4 vCPUs (Intel Xeon), summing to 3.1 min.", "Our DFT code, r²SCAN+U+rVV10 single point (20 atoms, 48 k-points, spin-polarised, light settings): 32 s on 16 vCPUs (Intel Xeon).", "Our DFT code, r²SCAN+U+rVV10 search for the lowest filling of the orbitals, 2 runs (5 atoms, 3×3×3 k-mesh, spin-polarised, light settings): 11 to 39 s each on 4 vCPUs (Intel Xeon).", "Our DFT code, r²SCAN+U+rVV10 relaxation, 6 runs (spin-polarised): from 9 s (5 atoms, 288 k-points, 5 steps) to 74 s (20 atoms, 84 k-points, 6 steps) on 16 vCPUs (Intel Xeon), summing to 3.5 min.", "Our DFT code, r²SCAN+U+rVV10 single point with band energies (5 atoms, 686 k-points, bands at 174 k-points, spin-polarised): 11 s on 16 vCPUs (Intel Xeon).", "Our DFT code, r²SCAN+U+rVV10 single point with band energies (5 atoms, 686 k-points, bands at 25 k-points, spin-polarised): 26 s on 4 vCPUs (Intel Xeon).", "Our DFT code, r²SCAN+U+rVV10 single point with density of states (5 atoms, 216 k-points, 1,728-point k-mesh for the density of states, spin-polarised): 16 s on 16 vCPUs (AMD EPYC).", "Our DFT code, r²SCAN+U+rVV10+SOC single point with density of states (5 atoms, 216 k-points, 1,728-point k-mesh for the density of states): 23 s on 16 vCPUs (Intel Xeon).", "Together these used 97 vCPU-minutes."]}}